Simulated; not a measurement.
{"material": "amorphous SiO₂/largely crystalline HfO₂ with an oxide layer of 75% Nb and 25% Sc", "family": "dipole layers between amorphous silica and largely crystalline hafnia", "design": {"dopant": "Sc", "codopant": "Nb", "share": 75}, "added_cations_1e14_per_cm2": {"Nb": 5.44, "Sc": 1.81}, "method": "Learned potentials made this structure. NEP89 quenched the two films, and PET-MAD relaxed them, and then, with every mass set to 25 u, melted the middle of the stack at 5000 K, held it at 3200 K for 4.5 ps, cooled it to 1400 K in 9 ps and then to 100 K, and relaxed it. r²SCAN at 500 eV (PAW, Γ point, dipole correction) then relaxed it for up to 12 steps, towards 0.12 eV/Å. Atoms tagged 0 stayed where the potentials put them, and those tagged 2 moved as one body. The undoped stacks' and crystalline oxides' values were calculated beforehand in the DFT code, with the same PAW files. A threshold shift is the vacuum step of a blank, which is the same stack with a layer of HfO₂, less this stack's.", "check_against_measurements": "This method missed its check: for six elements, differences between mean shifts were 0.32 V off, where 0.25 was allowed and predicting no change gives 0.44. That supports a large change's direction, and not its size. The other quantities are unchecked. No measured shift was compared for Nb. Measured with Sc alone, in other stacks: −0.05 V for a whole film of its oxide, with fixed charge taken out (Adachi et al., ECS Transactions 11(4), 157, 2007).", "limits": "There is no silicon channel, gate metal or fixed charge, and the layer was put at the interface by hand. The potentials have no explicit long-range electrostatics. PET-MAD's energies favour large dipoles more than r²SCAN's do, so it probably exaggerates differences between layers. The slab's free faces can set its gap. The melt's height is fixed by an assumed volume for each oxide, which the added thickness mostly repeats.", "note": "This is one small glass. Its step scatters from glass to glass by 0.6 to 1.2 V, depending on the layer, so only the mean of many is a prediction. A state's shares are as the DFT code divides it among the atoms, and another division would give other shares.", "zero_of_the_shifts": "The blank only adds HfO₂ to HfO₂, which should shift nothing, yet its vacuum step lies 0.26 ± 0.05 V from that of the stack with no layer, for an unknown cause. So the zero of these shifts is unsure by about that much, and those from the blank were mostly more negative than the measured ones. This layer's mean shift is negative from the blank and positive from the stack with no layer, so the calculation doesn't show which way it moves a threshold.", "threshold_shift_of_all_cells_V": {"mean": -0.205, "standard_error": 0.066, "cells": 126, "mean_from_the_stack_with_no_layer": 0.056}, "r2SCAN": {"vacuum_step_hafnia_less_silica_eV": -1.665, "slab_gap_eV": 2.928, "highest_filled_state_shares": {"O": 0.95, "Si": 0.04, "Hf": 0.0, "Sc": 0.01, "Nb": 0.0}, "lowest_empty_state_shares": {"O": 0.3, "Si": 0.0, "Hf": 0.04, "Sc": 0.02, "Nb": 0.63}, "threshold_shift_V": 0.27, "largest_force_left_eV_per_angstrom": 0.068, "dopants": {"Nb": {"effective_coordination_number": 4.6, "oxygen_bond_angstrom": 1.91, "share_of_its_oxygens_on_Si": 0.16, "share_of_its_oxygens_on_Hf": 0.6}, "Sc": {"effective_coordination_number": 4.47, "oxygen_bond_angstrom": 2.047, "share_of_its_oxygens_on_Si": 0.6, "share_of_its_oxygens_on_Hf": 0.3}}, "Si_O_Si_bridges": 44, "oxygens_on_one_Si": 8, "O_O_bonds": 0}, "structure_from_the_learned_potentials": {"cell_angstrom": [10.5, 10.5, 29.0], "elements": "O O Si O Si O O O O O Si Si O O O O O O O Si O O Si O O O O O Si O O O O Si O Si O Si O O Si O O O Si O O O Si O Si Si Si Si Si O O O O O O O O O Si Si Si Si O Si O Si O O O Hf O O O O O O O Hf Hf O O O O O Hf Hf O O O O O O Hf Hf O O Hf O Hf O O Hf Hf O Hf Hf O O Hf O Hf O O Hf O O O O O O Hf O Hf O O Hf O O O Hf O Hf Hf O O Hf Hf O Sc Sc O O Nb O O O O O O Nb O O O Nb O O O O O Nb O Nb O Nb", "tags": "11101100100001111100010011001010101110101001101101000000001100000111111121221212111222211121221111211111122112211222122221212222112211121122211211111111111111111111111111", "positions_angstrom": [[0.862, 3.678, 11.671], [10.393, 4.059, 9.277], [2.102, 0.522, 9.256], [2.556, 7.418, 8.482], [0.276, 2.892, 10.374], [6.079, 2.94, 12.953], [2.048, 0.667, 7.655], [3.734, 3.728, 5.722], [1.322, 9.626, 9.629], [0.396, 8.59, 7.438], [4.088, 7.032, 8.132], [5.14, 9.681, 6.603], [4.251, 5.845, 7.044], [2.547, 10.325, 12.145], [4.528, 8.756, 11.496], [7.73, 4.758, 12.225], [0.388, 7.195, 9.739], [0.054, 6.072, 12.308], [7.866, 5.01, 7.333], [4.957, 4.532, 6.406], [5.914, 10.472, 7.804], [8.203, 0.033, 9.117], [1.022, 4.642, 8.295], [4.654, 8.32, 7.342], [6.827, 1.8, 10.536], [6.428, 8.765, 9.883], [7.579, 8.41, 7.633], [7.849, 2.363, 8.072], [7.11, 4.116, 13.544], [9.134, 9.117, 5.561], [7.48, 0.834, 12.976], [1.551, 3.405, 7.384], [7.126, 4.482, 9.673], [1.189, 8.236, 8.786], [7.013, 8.603, 12.518], [10.031, 7.082, 11.12], [6.137, 6.528, 11.282], [7.139, 3.821, 8.152], [2.396, 6.05, 11.461], [9.204, 5.132, 5.19], [1.364, 5.106, 12.343], [6.347, 9.361, 5.527], [3.873, 10.435, 5.93], [2.361, 4.85, 9.21], [6.055, 8.156, 11.344], [7.524, 7.031, 5.446], [4.127, 4.268, 11.341], [1.403, 1.806, 9.933], [2.306, 0.413, 6.072], [3.603, 0.28, 9.843], [7.704, 5.474, 5.784], [7.001, 9.549, 8.628], [0.225, 5.644, 5.577], [2.143, 3.384, 5.842], [7.676, 8.526, 6.008], [5.615, 3.677, 7.623], [6.231, 4.824, 5.378], [2.024, 1.841, 5.338], [4.458, 6.322, 9.546], [9.384, 2.063, 10.409], [0.423, 7.21, 5.121], [0.58, 5.734, 7.171], [1.295, 9.807, 5.406], [1.266, 4.502, 5.013], [0.193, 8.676, 5.846], [3.401, 5.351, 10.369], [7.368, 5.562, 10.866], [8.1, 1.588, 9.54], [8.613, 6.549, 10.578], [6.398, 1.547, 12.08], [4.939, 0.844, 12.055], [3.954, 10.267, 11.364], [9.111, 6.855, 22.153], [3.942, 3.65, 15.47], [7.361, 9.608, 23.926], [5.614, 8.319, 23.546], [0.225, 4.619, 15.937], [2.115, 4.335, 21.963], [3.74, 2.979, 19.997], [3.865, 1.925, 23.985], [4.934, 3.298, 17.893], [0.029, 7.862, 16.918], [10.493, 0.674, 13.02], [9.117, 3.077, 23.551], [0.362, 0.491, 22.452], [5.619, 4.327, 21.966], [0.367, 1.925, 23.98], [3.882, 0.304, 20.268], [0.344, 0.339, 20.253], [7.025, 3.266, 16.587], [9.112, 8.32, 23.545], [9.214, 9.581, 19.921], [3.858, 9.61, 23.921], [7.362, 7.168, 23.973], [0.3, 2.987, 19.754], [4.079, 0.851, 16.515], [3.894, 5.519, 20.132], [7.366, 5.343, 20.337], [7.363, 5.736, 22.446], [7.481, 1.629, 17.786], [7.368, 10.321, 20.383], [2.124, 0.328, 18.463], [5.524, 9.549, 19.856], [9.045, 0.44, 18.405], [2.213, 9.335, 19.871], [3.86, 7.17, 23.972], [3.863, 4.365, 23.918], [2.218, 4.43, 16.406], [0.403, 1.423, 18.332], [0.358, 9.611, 23.917], [3.861, 5.738, 22.446], [4.123, 7.016, 18.653], [7.334, 2.953, 19.468], [7.367, 1.923, 23.987], [3.863, 0.491, 22.458], [0.364, 4.366, 23.914], [2.018, 4.102, 19.804], [5.617, 9.578, 21.968], [2.114, 6.858, 22.148], [5.617, 3.074, 23.553], [2.116, 1.606, 22.164], [9.316, 2.832, 17.53], [5.612, 6.852, 22.156], [0.429, 8.329, 20.114], [2.11, 9.581, 21.963], [9.115, 4.33, 21.963], [2.116, 3.077, 23.549], [5.616, 1.602, 22.171], [3.796, 1.545, 18.45], [5.763, 0.694, 18.507], [9.114, 1.606, 22.167], [7.364, 0.489, 22.459], [0.313, 5.503, 20.328], [6.156, 7.65, 19.342], [3.893, 8.261, 20.303], [2.112, 8.322, 23.542], [3.815, 5.766, 16.783], [5.589, 4.172, 19.785], [0.362, 5.74, 22.441], [7.367, 4.364, 23.921], [9.107, 9.581, 21.966], [9.008, 4.177, 19.82], [0.35, 6.888, 18.691], [0.363, 7.17, 23.968], [7.263, 9.744, 14.049], [4.155, 4.07, 13.318], [9.017, 9.214, 14.858], [9.162, 5.422, 18.179], [7.414, 6.966, 18.008], [5.827, 5.554, 18.182], [2.112, 2.844, 17.752], [0.331, 0.49, 16.486], [2.226, 7.76, 18.496], [1.299, 8.969, 14.368], [1.687, 5.296, 18.192], [0.833, 9.731, 12.665], [7.023, 0.463, 16.187], [10.092, 8.563, 11.778], [4.568, 8.939, 17.887], [5.452, 4.497, 16.431], [8.832, 7.824, 18.981], [2.205, 4.714, 13.706], [5.359, 9.344, 14.798], [5.876, 4.87, 14.366], [7.493, 5.696, 16.352], [0.06, 9.309, 15.757], [6.992, 8.284, 16.916], [8.894, 4.317, 16.306], [8.389, 3.855, 14.502], [5.354, 10.02, 16.458]]}, "structure_after_r2SCAN": {"cell_angstrom": [10.5, 10.5, 29.0], "elements": "O O Si O Si O O O O O Si Si O O O O O O O Si O O Si O O O O O Si O O O O Si O Si O Si O O Si O O O Si O O O Si O Si Si Si Si Si O O O O O O O O O Si Si Si Si O Si O Si O O O Hf O O O O O O O Hf Hf O O O O O Hf Hf O O O O O O Hf Hf O O Hf O Hf O O Hf Hf O Hf Hf O O Hf O Hf O O Hf O O O O O O Hf O Hf O O Hf O O O Hf O Hf Hf O O Hf Hf O Sc Sc O O Nb O O O O O O Nb O O O Nb O O O O O Nb O Nb O Nb", "tags": "11101100100001111100010011001010101110101001101101000000001100000111111121221212111222211121221111211111122112211222122221212222112211121122211211111111111111111111111111", "positions_angstrom": [[0.804, 3.683, 11.652], [10.371, 4.049, 9.249], [2.081, 0.53, 9.249], [2.556, 7.418, 8.482], [0.224, 2.89, 10.356], [5.945, 2.889, 12.804], [2.048, 0.667, 7.655], [3.734, 3.728, 5.722], [1.302, 9.628, 9.643], [0.396, 8.59, 7.438], [4.088, 7.032, 8.132], [5.14, 9.681, 6.603], [4.251, 5.845, 7.044], [2.498, 10.331, 12.112], [4.399, 8.672, 11.383], [7.658, 4.753, 12.163], [0.385, 7.186, 9.726], [-0.021, 6.106, 12.245], [7.866, 5.01, 7.333], [4.957, 4.532, 6.406], [5.914, 10.472, 7.804], [8.215, 0.013, 9.118], [1.022, 4.642, 8.295], [4.654, 8.32, 7.342], [6.76, 1.756, 10.454], [6.376, 8.763, 9.852], [7.579, 8.41, 7.633], [7.849, 2.363, 8.072], [6.935, 4.072, 13.398], [9.134, 9.117, 5.561], [7.444, 0.832, 12.902], [1.551, 3.405, 7.384], [7.087, 4.462, 9.658], [1.189, 8.236, 8.786], [6.86, 8.598, 12.472], [9.948, 7.106, 11.052], [6.077, 6.508, 11.239], [7.139, 3.821, 8.152], [2.384, 6.017, 11.504], [9.204, 5.132, 5.19], [1.264, 5.12, 12.324], [6.347, 9.361, 5.527], [3.873, 10.435, 5.93], [2.319, 4.868, 9.223], [5.949, 8.129, 11.283], [7.524, 7.031, 5.446], [4.056, 4.193, 11.26], [1.354, 1.797, 9.932], [2.306, 0.413, 6.072], [3.58, 0.285, 9.816], [7.704, 5.474, 5.784], [7.001, 9.549, 8.628], [0.225, 5.644, 5.577], [2.143, 3.384, 5.842], [7.676, 8.526, 6.008], [5.615, 3.677, 7.623], [6.231, 4.824, 5.378], [2.024, 1.841, 5.338], [4.421, 6.307, 9.546], [9.331, 2.07, 10.412], [0.423, 7.21, 5.121], [0.58, 5.734, 7.171], [1.295, 9.807, 5.406], [1.266, 4.502, 5.013], [0.193, 8.676, 5.846], [3.362, 5.346, 10.364], [7.314, 5.567, 10.813], [8.076, 1.57, 9.518], [8.552, 6.546, 10.492], [6.345, 1.49, 11.993], [4.932, 0.711, 12.019], [3.889, 10.207, 11.32], [8.766, 6.742, 21.894], [3.754, 3.524, 15.275], [7.016, 9.495, 23.667], [5.268, 8.206, 23.288], [-0.062, 4.558, 15.736], [1.77, 4.222, 21.704], [3.401, 2.877, 19.774], [3.52, 1.812, 23.726], [4.647, 3.207, 17.705], [-0.252, 7.763, 16.669], [10.422, 0.682, 12.959], [8.772, 2.964, 23.292], [0.017, 0.378, 22.193], [5.274, 4.214, 21.707], [0.022, 1.812, 23.721], [3.545, 0.2, 20.019], [0.002, 0.235, 20.004], [6.725, 3.157, 16.368], [8.766, 8.207, 23.286], [8.876, 9.479, 19.662], [3.513, 9.497, 23.662], [7.017, 7.055, 23.714], [-0.022, 2.897, 19.512], [3.73, 0.803, 16.266], [3.558, 5.422, 19.875], [7.039, 5.247, 20.088], [7.018, 5.623, 22.188], [7.152, 1.522, 17.568], [7.029, 10.226, 20.12], [1.798, 0.244, 18.228], [5.184, 9.451, 19.6], [8.72, 0.34, 18.151], [1.877, 9.238, 19.618], [3.515, 7.057, 23.714], [3.518, 4.252, 23.659], [1.976, 4.369, 16.108], [0.082, 1.328, 18.1], [0.013, 9.498, 23.658], [3.516, 5.626, 22.188], [3.782, 6.921, 18.405], [7.016, 2.854, 19.237], [7.022, 1.81, 23.728], [3.518, 0.378, 22.2], [0.019, 4.253, 23.655], [1.698, 4.014, 19.526], [5.272, 9.465, 21.709], [1.768, 6.745, 21.89], [5.272, 2.961, 23.294], [1.77, 1.493, 21.905], [9.01, 2.736, 17.327], [5.267, 6.739, 21.897], [0.09, 8.235, 19.85], [1.765, 9.468, 21.704], [8.77, 4.218, 21.704], [1.771, 2.964, 23.29], [5.271, 1.49, 21.912], [3.459, 1.468, 18.213], [5.426, 0.597, 18.257], [8.768, 1.493, 21.908], [7.019, 0.376, 22.201], [-0.02, 5.408, 20.07], [5.819, 7.566, 19.072], [3.557, 8.162, 20.054], [1.767, 8.209, 23.283], [3.532, 5.677, 16.533], [5.27, 4.074, 19.55], [0.017, 5.628, 22.182], [7.022, 4.251, 23.662], [8.762, 9.468, 21.707], [8.692, 4.08, 19.58], [0.039, 6.794, 18.429], [0.018, 7.057, 23.71], [7.031, 9.766, 13.981], [4.008, 3.973, 13.21], [8.777, 9.129, 14.683], [8.851, 5.333, 17.948], [7.082, 6.889, 17.734], [5.518, 5.466, 17.96], [1.818, 2.775, 17.516], [0.048, 0.406, 16.26], [1.901, 7.685, 18.242], [1.092, 8.87, 14.148], [1.391, 5.223, 17.921], [0.729, 9.755, 12.49], [6.692, 0.379, 15.955], [9.926, 8.596, 11.67], [4.216, 8.858, 17.638], [5.22, 4.405, 16.238], [8.502, 7.749, 18.696], [2.028, 4.708, 13.731], [5.023, 9.318, 14.553], [5.671, 4.826, 14.174], [7.179, 5.588, 16.133], [-0.163, 9.223, 15.526], [6.623, 8.187, 16.633], [8.651, 4.225, 16.135], [8.169, 3.714, 14.363], [4.984, 9.958, 16.218]]}, "run_times": ["melt and quench of 2 cells with the learned potential PET-MAD, 64 runs (170 atoms): 2,147 to 6,907 s each on 4 vCPUs (AMD EPYC, Intel Xeon).", "r²SCAN relaxation, 126 runs (170 atoms): 148 to 974 s each on 16 vCPUs (AMD EPYC, Intel Xeon).", "HSE06 single point, 4 runs (170 atoms): 543 to 800 s each on 16 vCPUs (AMD EPYC, Intel Xeon)."]}